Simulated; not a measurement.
{"material": "amorphous Si₇₁H₁₉O₁₀ at 2.207 g/cm³", "family": "covalent amorphous films", "design": {"base": "Si", "second": "H", "second_percent": 19, "third": "O", "third_percent": 10, "fourth": null, "fourth_percent": 0, "packing": 97}, "nominal_atomic_percent": {"H": 19.0, "O": 10.0, "Si": 71.0}, "method": "One cell of this glass, which learned potentials quenched from the melt and DFT then relaxed. One cell's values scatter about the glass's. Springs hindered gas molecules from forming while it was hot, and where there is Si they also hinder any O from bonding to C or H. The density is an input. So fast a quench leaves far more dangling bonds than a real film has, and the composition may really crystallise or unmix. VASP then calculated the cells in r²SCAN+rVV10 at one k-point, without spin. A learned potential proposes how the ions follow a strain or a field, and directions in which it slides are pinned. That can leave one cell's modulus a fifth too high. The moduli are Voigt's averages, an upper bound. Neighbours are counted within 0.4 Å of the sum of their covalent radii but not across four-membered rings, and their means are over the atoms other than hydrogen. The mean bond length averages each kind of bond's median, and leaves out bonds to hydrogen. The formation energy is from the elements' crystals and molecules, with no correction. The electrons' responses are plain r²SCAN's. The spectrum is of independent electrons on a finer mesh, with the empty bands raised by HSE06's shift. The index is at 633 nm, from ε∞ in a finite field, with that spectrum's dispersion.", "check_against_measurements": {"summary": "Against measurements on deposited films, at their measured densities, this method's mean error, and its root-mean-square error in a change, were: Young's modulus 15% high and 31% (9 cases, and 4 with no value); index 31% high and 76% (10 cases, and 7 with no value); dielectric constant κ 4% low and 23% (13 cases, and 1 with no value). Over amorphous materials of all sorts, they were 1% high and 2% for 50 bond lengths, and 1% high and 13% for 53 coordination numbers. The index did no better than predicting no change. No formation energy or thermal conductivity was compared.", "properties": {"Young's modulus": {"bar": "missed, with an error in a change of 31%, against a bar of 22% and 143% for predicting no change", "least_change_taken_as_resolved": "37%"}, "dielectric constant κ": {"bar": "missed, with an error in a change of 23%, against a bar of 15% and 40% for predicting no change", "least_change_taken_as_resolved": "27%"}, "mean bond length": {"bar": "missed, with an error in a change of 2.7% among films, against a bar of 2% and 22% for predicting no change", "least_change_taken_as_resolved": "4%"}, "mean coordination number": {"bar": "missed, with an error in a change of 13% (15% among films), against a bar of 10% and 69% for predicting no change", "least_change_taken_as_resolved": "17%"}}, "failed": {"refractive index": "an error in a change of 76%, against a bar of 3.5% and 18% for predicting no change"}}, "atoms_in_the_cell": {"H": 22, "O": 11, "Si": 81}, "density_g_per_cm3": 2.207, "youngs_modulus_gpa": 93.662, "mean_coordination": 3.75, "mean_bond_length_angstrom": 2.245, "formation_energy_ev_per_atom": -0.211, "pressure_gpa": 1.563, "static_dielectric_constant": 11.507, "refractive_index": 3.586, "bulk_modulus_gpa": 59.436, "shear_modulus_gpa": 37.848, "electronic_dielectric_constant": 9.95, "hse06_gap_between_levels_at_gamma_ev": 1.337, "failures": [], "structure_from_the_learned_potential": {"cubic_cell_side_angstrom": 12.3, "positions_angstrom": {"H": [[10.128, 9.649, 3.363], [3.612, 7.53, 4.016], [9.919, 4.243, 6.259], [9.765, 6.979, 8.507], [7.528, 11.166, 8.453], [5.664, 10.468, 4.216], [4.424, 11.522, 5.833], [9.03, 0.091, 6.724], [9.396, 6.525, 3.384], [5.279, 5.458, 7.204], [10.989, 5.458, 3.283], [6.869, 11.746, 5.465], [4.088, 7.583, 6.93], [11.657, 4.621, 7.574], [8.713, 11.379, 4.167], [10.242, 4.862, 9.036], [1.828, 7.349, 7.714], [9.884, 8.881, 1.315], [2.963, 9.754, 5.701], [2.224, 9.995, 3.966], [5.645, 10.118, 7.455], [9.735, 11.022, 12.231]], "O": [[6.118, 7.88, 5.856], [12.062, 7.821, 3.905], [6.458, 7.33, 8.648], [11.991, 10.921, 4.936], [10.073, 9.922, 6.244], [0.158, 8.722, 6.328], [7.619, 6.039, 6.598], [8.299, 8.459, 7.261], [0.417, 6.152, 5.866], [8.293, 8.621, 4.665], [10.313, 7.34, 5.806]], "Si": [[6.866, 7.829, 4.337], [6.049, 11.037, 8.555], [9.414, 10.865, 2.955], [9.595, 2.114, 2.124], [1.376, 1.802, 7.754], [11.128, 3.463, 1.068], [12.189, 11.173, 8.325], [5.039, 4.792, 4.311], [0.983, 12.047, 2.008], [3.059, 2.532, 0.548], [9.261, 8.575, 5.961], [9.019, 10.76, 10.943], [9.435, 4.058, 9.991], [10.286, 1.91, 10.116], [8.329, 3.451, 3.675], [7.045, 7.454, 7.159], [1.893, 9.89, 2.532], [5.596, 0.137, 5.145], [11.689, 10.165, 6.327], [1.02, 4.105, 10.726], [6.055, 3.104, 3.046], [4.67, 7.434, 1.034], [12.07, 4.476, 2.995], [7.222, 3.977, 9.299], [6.299, 0.039, 1.248], [2.216, 2.407, 4.407], [4.541, 11.443, 12.265], [2.813, 1.295, 2.511], [4.035, 9.666, 1.528], [12.036, 2.172, 11.616], [8.359, 0.77, 10.799], [11.491, 1.127, 8.29], [7.294, 9.351, 11.787], [3.237, 7.492, 8.129], [9.795, 4.942, 12.143], [5.058, 0.84, 8.533], [6.7, 7.094, 12.001], [3.892, 6.005, 9.764], [5.103, 0.928, 3.032], [9.166, 3.042, 5.824], [1.579, 5.819, 2.34], [3.135, 6.625, 11.856], [3.178, 3.839, 9.753], [5.821, 9.527, 3.052], [0.023, 9.932, 11.64], [0.676, 12.231, 12.044], [0.025, 3.044, 4.792], [10.148, 1.028, 6.402], [10.924, 6.828, 11.602], [6.373, 1.914, 10.095], [7.236, 3.116, 7.09], [2.878, 11.066, 6.381], [0.512, 7.959, 2.443], [2.872, 0.787, 9.242], [10.732, 7.59, 9.431], [0.374, 6.455, 10.088], [0.406, 4.632, 6.52], [1.633, 0.624, 5.735], [1.634, 8.235, 11.042], [5.349, 1.921, 6.541], [4.886, 3.03, 11.507], [3.289, 9.189, 9.689], [8.07, 5.868, 3.264], [10.998, 0.294, 2.717], [2.796, 0.597, 11.536], [6.534, 3.611, 0.785], [6.347, 5.007, 6.247], [5.352, 10.084, 10.566], [7.875, 1.643, 0.609], [10.918, 9.872, 9.78], [3.802, 6.387, 3.07], [2.264, 10.956, 8.602], [2.103, 4.718, 0.368], [3.764, 3.434, 5.723], [11.763, 0.321, 4.892], [11.234, 8.509, 0.824], [2.382, 3.888, 7.529], [7.475, 10.376, 1.655], [7.842, 5.54, 0.952], [6.183, 6.142, 9.816], [11.906, 7.462, 5.458]]}}, "structure_relaxed_by_dft": {"cubic_cell_side_angstrom": 12.3, "positions_angstrom": {"H": [[10.107, 9.66, 3.409], [3.586, 7.563, 4.039], [9.909, 4.254, 6.247], [9.68, 6.94, 8.5], [7.556, 11.137, 8.425], [5.624, 10.444, 4.263], [4.447, 11.548, 5.883], [9.026, 0.093, 6.795], [9.443, 6.533, 3.4], [5.246, 5.497, 7.176], [10.973, 5.432, 3.288], [6.893, 11.73, 5.426], [4.11, 7.594, 6.91], [11.676, 4.58, 7.619], [8.673, 11.476, 4.156], [10.265, 4.87, 9.058], [1.832, 7.359, 7.692], [9.896, 8.905, 1.376], [3.082, 9.738, 5.649], [2.201, 10.04, 3.967], [5.639, 10.069, 7.446], [9.759, 10.994, 12.25]], "O": [[6.129, 7.858, 5.84], [12.075, 7.811, 3.91], [6.484, 7.327, 8.652], [12.01, 10.913, 4.906], [10.081, 9.958, 6.242], [0.171, 8.735, 6.321], [7.634, 6.038, 6.607], [8.289, 8.497, 7.253], [0.384, 6.148, 5.89], [8.286, 8.662, 4.66], [10.304, 7.379, 5.805]], "Si": [[6.882, 7.839, 4.323], [6.076, 10.994, 8.535], [9.404, 10.882, 2.987], [9.588, 2.125, 2.138], [1.398, 1.776, 7.736], [11.16, 3.45, 1.102], [12.193, 11.169, 8.325], [5.045, 4.802, 4.314], [0.943, 12.043, 1.967], [3.052, 2.539, 0.554], [9.258, 8.62, 5.958], [9.022, 10.75, 10.958], [9.46, 4.056, 10.008], [10.312, 1.908, 10.106], [8.313, 3.453, 3.7], [7.061, 7.463, 7.156], [1.876, 9.898, 2.526], [5.631, 0.158, 5.127], [11.702, 10.181, 6.31], [1.006, 4.136, 10.743], [6.035, 3.102, 3.033], [4.657, 7.431, 1.023], [12.087, 4.471, 3.035], [7.244, 3.99, 9.322], [6.308, 0.057, 1.23], [2.21, 2.389, 4.408], [4.543, 11.464, 12.247], [2.776, 1.283, 2.499], [4.033, 9.677, 1.531], [12.042, 2.172, 11.627], [8.379, 0.765, 10.772], [11.502, 1.137, 8.268], [7.281, 9.362, 11.81], [3.246, 7.496, 8.104], [9.815, 4.919, 12.176], [5.084, 0.807, 8.519], [6.71, 7.096, 12.019], [3.894, 6.005, 9.744], [5.07, 0.916, 3.001], [9.146, 3.042, 5.851], [1.594, 5.813, 2.366], [3.124, 6.615, 11.839], [3.17, 3.85, 9.759], [5.8, 9.538, 3.073], [0.003, 9.903, 11.614], [0.665, 12.208, 11.988], [0.02, 3.035, 4.841], [10.136, 1.016, 6.389], [10.851, 6.858, 11.608], [6.389, 1.894, 10.083], [7.227, 3.146, 7.115], [2.908, 11.042, 6.339], [0.518, 7.949, 2.447], [2.892, 0.759, 9.212], [10.671, 7.545, 9.407], [0.321, 6.443, 10.101], [0.417, 4.643, 6.559], [1.642, 0.599, 5.704], [1.613, 8.207, 11.032], [5.366, 1.925, 6.548], [4.875, 2.973, 11.49], [3.29, 9.164, 9.699], [8.108, 5.885, 3.276], [10.989, 0.301, 2.73], [2.785, 0.61, 11.515], [6.53, 3.619, 0.765], [6.334, 5.037, 6.251], [5.342, 10.08, 10.559], [7.889, 1.663, 0.58], [10.892, 9.84, 9.746], [3.799, 6.411, 3.099], [2.276, 10.925, 8.593], [2.081, 4.722, 0.387], [3.776, 3.411, 5.703], [11.766, 0.324, 4.896], [11.224, 8.512, 0.84], [2.4, 3.878, 7.505], [7.464, 10.388, 1.679], [7.851, 5.535, 0.967], [6.189, 6.153, 9.822], [11.899, 7.471, 5.469]]}}, "run_times": ["melt and quenches on learned NEPs in LAMMPS, and an anneal on PET-MAD-S 1.6, 6 runs (114 to 117 atoms): 5,055 to 6,121 s each on 4 vCPUs (AMD EPYC).", "r²SCAN+rVV10 relaxation in VASP, 6 runs (114 to 117 atoms): 396 to 1,560 s each on 16 vCPUs (AMD EPYC, Intel Xeon).", "r²SCAN response to a field in VASP, 4 runs (114 to 117 atoms): 1,115 to 2,680 s each on 16 vCPUs (AMD EPYC, Intel Xeon).", "r²SCAN+rVV10 force constants in VASP, 4 runs (114 to 117 atoms): 701 to 1,485 s each on 16 vCPUs (AMD EPYC).", "r²SCAN+rVV10 elastic constants in VASP, 6 runs (114 to 117 atoms): 1,158 to 1,615 s each on 16 vCPUs (AMD EPYC).", "HSE06 levels in VASP, 4 runs (114 to 117 atoms): 97 to 164 s each on 16 vCPUs (AMD EPYC).", "r²SCAN optical spectrum in VASP, 4 runs (114 to 117 atoms): 625 to 1,355 s each on 16 vCPUs (AMD EPYC, Intel Xeon).", "r²SCAN response to a field in VASP (again, by damped steps, as the Born charges had missed their sum rule) (114 atoms): 14,431 s on 16 vCPUs (AMD EPYC)."]}